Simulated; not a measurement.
{"formula": "Sc4BiSb2Te", "space_group": "P2/m", "property": "orbital make-up of the electronic states", "method": {"name": "r²SCAN+rVV10, with Löwdin's projections of the states", "program": "our DFT code", "known_error": "In our tests on 61 crystals, our DFT code and VASP agreed within 0.05 eV on a centre and 1 point on a share nine times in ten, but another choice of orbitals often changes a share by 10 to 60% of itself, and typically moves a centre by 0.1 eV, or by 0.3 for an early metal's d and 0.7 for a metal's p."}, "notes": ["Our DFT code projects the states on free atoms' orbitals, made orthogonal by Löwdin's method, and our own script averages over energy, so counts and shares are approximate.", "A shell's centre is the mean energy of the middle 80% of its filled states, over all its element's atoms, and its marks are the means around their 10% and 90% points. Its count includes its share of the bonds, so a formally empty shell has one too.", "Energies are from the Fermi level, and states are counted down to −17 eV. A shell may have gaps between its marks, so its centre is a mean and needn't be a level. Weight in a distant band can pull a mark far out, and the centre too.", "Densities of states are of both spins, and are converged to about 5%, except beside narrow peaks and in dips. Those at the Fermi level are averaged over about 0.1 eV, so beside a steep edge they take in its tail.", "The rest of the states lies in shells that aren't named, such as most elements' outer s, or in no orbital, as between the atoms. Most metals' empty p shells aren't projected on, so their neighbours' counts and shares take in part of that weight.", "The d shell of Sc is wide enough to take in part of the neighbours' states, so its weight in the filled states and at the Fermi level can be too high.", "These states are calculated without spin–orbit coupling, which would split Bi 6p, Sb 5p and Te 5p."], "structure": {"cell": {"a": 7.212, "b": 4.16, "c": 7.217, "beta": 109.35}, "sites": [["Sc", "2m", 0.2451, 0, 0.7402], ["Sc", "2n", 0.2516, 0.5, 0.2581], ["Bi", "1a", 0, 0, 0], ["Sb", "1f", 0, 0.5, 0.5], ["Sb", "1g", 0.5, 0, 0.5], ["Te", "1e", 0.5, 0.5, 0]], "relaxed_in": "r²SCAN+rVV10", "starting_structure": "a calculated one from the Alexandria database"}, "values": {"filled_shells": {"Sc 3d": {"electrons_per_atom": 1.8, "centre_eV": -2.67, "lower_mark_eV": -6.8, "upper_mark_eV": -0.7}, "Bi 6s": {"electrons_per_atom": 1.7, "centre_eV": -11.42, "lower_mark_eV": -11.7, "upper_mark_eV": -10.1}, "Bi 6p": {"electrons_per_atom": 4.0, "centre_eV": -2.78, "lower_mark_eV": -4.8, "upper_mark_eV": -1.5}, "Sb 5s": {"electrons_per_atom": 1.6, "centre_eV": -9.92, "lower_mark_eV": -10.4, "upper_mark_eV": -8.7}, "Sb 5p": {"electrons_per_atom": 4.0, "centre_eV": -3.04, "lower_mark_eV": -4.8, "upper_mark_eV": -1.8}, "Te 5s": {"electrons_per_atom": 1.7, "centre_eV": -12.63, "lower_mark_eV": -12.9, "upper_mark_eV": -11.4}, "Te 5p": {"electrons_per_atom": 4.7, "centre_eV": -4.25, "lower_mark_eV": -5.3, "upper_mark_eV": -2.6}}, "states_at_the_fermi_level_per_eV_per_atom": 0.3, "mean_states_per_eV_per_atom_in_ranges_from_the_fermi_level": {"−1.5 to 0 eV": 0.19, "−0.3 to 0 eV": 0.25, "0 to 0.3 eV": 0.44, "0 to 1.5 eV": 1.23}, "shares_at_the_fermi_level_percent": {"Sc 3d": 83, "Sb 5p": 5, "Bi 6p": 3, "Te 5p": 2, "the rest": 6}, "states_at_the_fermi_level_per_eV_per_atom_of_its_element": {"Sc 3d": 0.5, "Bi 6s": 0.002, "Bi 6p": 0.072, "Sb 5s": 0.002, "Sb 5p": 0.057, "Te 5s": 0.002, "Te 5p": 0.052}}, "ground_state": {"method": "r²SCAN+rVV10", "program": "our DFT code", "energy_above_hull_meV_per_atom": 12, "magnetic_order": "none"}, "notes_on_the_results": {"notes": ["Within 1.5 eV of the Fermi level the density of states, per eV and atom and averaged over about 0.1 eV, is highest (2.76) at +1.45 eV. Within 1.5 eV of the Fermi level it is lowest (0.11) at −0.70 eV."]}, "run_times": {"this_property": ["Our DFT code, r²SCAN+rVV10 single point with density of states (8 atoms, 225 k-points, 1,600-point k-mesh for the density of states): 35 s on 16 vCPUs (AMD EPYC)."]}}